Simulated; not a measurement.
{"material": "amorphous Zn₇₄Si₂₆ oxide", "nominal_atomic_percent": {"O": 55.75, "Si": 11.5, "Zn": 32.74}, "how_its_cells_were_made": "The learned potential PET-MAD-S 1.6 cooled 6 melts of about 100 atoms (starting temperature 3100 to 4000 K) at 69 to 87 K/ps, with its pressure corrected to DFT's, to 45% of their starting temperature, and then to 300 K in a few ps. VASP, in r²SCAN+rVV10 without spin, then relaxed each glass's atoms and volume at 0 K. Springs kept the hot anions from pairing. So fast a quench leaves more disorder than a real glass has, and the composition may really crystallise or unmix.", "cell": "Number 3 of 6. One cell's values scatter about the glass's.", "atoms_in_the_cell": {"O": 54, "Si": 11, "Zn": 32}, "structure": {"method": "A learned potential's quench, last relaxed in r²SCAN+rVV10 by our DFT code.", "cubic_cell_side_angstrom": 10.701, "positions_angstrom": {"O": [[1.74, 4.1, 1.16], [7.79, 3.38, 9.2], [7.84, 0.66, 0.14], [1.42, 9.44, 6.61], [6.08, 2.29, 1.24], [2.09, 6.95, 3.1], [5.9, 10.35, 1.83], [5.66, 5.42, 8.24], [4.84, 7.99, 9.56], [3.25, 1.37, 1.97], [7.08, 0.03, 7.41], [6.71, 5.5, 0.58], [5.48, 0.97, 4.07], [8.77, 2.8, 4.42], [4.31, 9.23, 3.73], [0.47, 0.93, 0.66], [4.05, 5.25, 0.54], [1.36, 10.11, 3.57], [9.69, 8.93, 1.64], [6.86, 9.4, 4.1], [5.4, 6.89, 2.59], [10.44, 5.44, 3.22], [8.01, 7.17, 2.02], [6.59, 3.45, 6.09], [10.07, 0.81, 5.56], [3.09, 8.38, 0.98], [7.04, 4.94, 3.13], [9.7, 9.73, 8.8], [9.24, 8.82, 5.01], [3.89, 10.18, 7.38], [3.01, 7.28, 7.65], [10.31, 4.09, 9.85], [9.78, 1.6, 8.97], [4.45, 5.66, 5.16], [8.0, 5.69, 5.76], [2.01, 9.68, 9.2], [5.86, 7.91, 6.21], [2.09, 5.84, 9.74], [9.83, 3.49, 7.33], [4.13, 3.12, 4.41], [1.8, 1.15, 7.68], [0.54, 2.31, 3.69], [8.56, 7.8, 10.14], [2.9, 3.2, 9.81], [10.57, 7.27, 8.33], [8.18, 7.93, 7.54], [3.03, 4.11, 6.68], [5.28, 0.29, 10.19], [9.33, 0.6, 2.99], [2.02, 4.71, 4.34], [10.34, 6.46, 0.67], [9.0, 3.42, 1.47], [0.55, 6.73, 5.31], [4.9, 2.15, 7.61]], "Si": [[9.87, 1.64, 4.17], [6.3, 0.78, 0.67], [5.6, 10.18, 3.47], [9.4, 3.2, 8.89], [3.38, 4.38, 5.1], [6.74, 6.14, 2.07], [9.19, 7.55, 0.93], [1.08, 5.97, 3.95], [2.69, 4.61, 10.63], [9.26, 8.18, 8.7], [2.3, 10.27, 7.69]], "Zn": [[9.31, 6.97, 5.41], [9.3, 1.55, 1.16], [5.38, 1.99, 5.69], [3.91, 5.66, 7.43], [4.52, 9.38, 0.23], [5.41, 6.21, 10.04], [8.22, 0.33, 8.87], [0.01, 1.69, 7.1], [0.27, 10.28, 2.02], [6.9, 6.53, 7.19], [7.46, 9.31, 6.12], [3.56, 6.6, 1.83], [2.07, 2.14, 0.68], [2.72, 7.77, 9.68], [10.59, 4.58, 1.27], [6.22, 3.53, 8.01], [0.21, 9.75, 5.16], [8.88, 4.29, 3.24], [6.27, 4.92, 4.9], [8.58, 9.36, 3.24], [8.49, 3.78, 6.06], [7.33, 3.66, 0.47], [5.09, 7.57, 4.48], [2.05, 1.31, 3.37], [0.39, 0.0, 9.69], [4.66, 8.39, 7.61], [3.07, 2.63, 7.99], [2.6, 8.87, 2.83], [0.16, 5.86, 9.53], [5.4, 0.4, 8.24], [1.28, 7.49, 6.92], [4.76, 2.32, 2.71]]}}, "density": {"method": "The volume that VASP's r²SCAN+rVV10 gave after the learned potential's quench.", "known_error": "It was 4% from the measured density (root mean square) in 45 oxide glasses and dense films.", "g_per_cm3": 4.42}, "thermal_conductivity": {"method": "Calculated by the harmonic theory of Allen and Feldman, in r²SCAN+rVV10 without spin, by our plane-wave PAW DFT code. That relaxed the cell's atoms again at its volume, to 0.003 eV/Å, and found its force constants by perturbation theory, at 500 eV and Γ. They were interpolated to 4×4×4 wavevectors, with the long-ranged forces of the Born charges. A mode's diffusivity sums its couplings to the others by the heat flux, and we gave that sum's delta function a Gaussian's standard deviation of 1.1 meV, which is four spacings of the lower half of the modes. The modes have Bose–Einstein statistics, and the structure is frozen at every temperature. Anharmonicity, the long free paths of sound waves, any electrons' heat and a film's interfaces are left out.", "known_error": "It usually reads low, and it failed its check on films. For about 55 bulk oxide glasses at room temperature, it gave a median 0.8 of the measured value, and 0.65 to 1.1 for eight in ten. About a quarter of those were measured as diffusivities, which we multiplied by our own heat capacities. For 19 oxide and nitride films the median was 0.8 too, but that range was 0.5 to 1.6, and it predicted the changes between one laboratory's films no better than assuming none. In–Zn and In–Ga–Zn oxides read 0.45 to 0.75, and no oxide of Hf or Zr could be checked. Other temperatures are nearly unchecked, and the cold values can be much lower still, as Si₃N₄'s was at 100 K.", "at_300_k_w_per_m_k": 0.638, "along_x_y_and_z_at_300_k_w_per_m_k": [0.6, 0.65, 0.665], "by_temperature_w_per_m_k": {"100 K": 0.401, "150 K": 0.498, "200 K": 0.562, "250 K": 0.606, "300 K": 0.638, "400 K": 0.681, "500 K": 0.706, "600 K": 0.723}}, "dielectric_response": {"method": "Perturbation theory in r²SCAN+rVV10 by our DFT code, on a shifted 2×2×2 mesh, with the ions' part from the harmonic modes at Γ. One soft mode can dominate that part in a cell.", "known_error": "These weren't themselves checked against measurements. In 356 oxide cells both constants were a median 2% above those of a method in VASP, whose static constant erred by about 25% against measured oxides. That one was 1.6 to 1.8 times too high for five of nine films with much La or Zr, and only 0.4 to 0.6 of the four highest measured constants, those of Nb₂O₅, SrTa₂O₆, LaLuO₃ and a bismuth borate.", "electronic_dielectric_constant": 3.23, "static_dielectric_constant": 9.25, "mean_born_charges_e": {"O": -1.85, "Si": 3.15, "Zn": 2.05}}, "run_times": ["r²SCAN+rVV10 relaxation, perturbation theory with a field and Allen–Feldman sums in our DFT code (97 atoms): 512 s on 16 vCPUs (AMD EPYC)."]}